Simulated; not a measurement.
{"material": "amorphous SiO₂/largely crystalline HfO₂ with an oxide layer of Ga, at 3.6×10¹⁴ cations/cm²", "family": "thinner and thicker dipole layers between amorphous silica and largely crystalline hafnia", "design": {"dopant": "Ga", "codopant": null, "share": 50, "cations": 4}, "added_cations_1e14_per_cm2": {"Ga": 3.63}, "method": "Learned potentials made this structure. NEP89 quenched the two films, and PET-MAD relaxed them, and then, with every mass set to 25 u, melted the middle of the stack at 5000 K, held it at 3200 K for 4.5 ps, cooled it to 1400 K in 9 ps and then to 100 K, and relaxed it. r²SCAN at 500 eV (PAW, Γ point, dipole correction) then relaxed it for up to 12 steps, towards 0.12 eV/Å. Atoms tagged 0 stayed where the potentials put them, and those tagged 2 moved as one body. The undoped stacks' and crystalline oxides' values were calculated beforehand in the DFT code, with the same PAW files. A threshold shift is the vacuum step of a blank, which is the same stack with a layer of HfO₂, less this stack's. The blank's layer has as many cations as this one. What HSE06 adds to the blank is taken from a blank with eight. No cell was tested for whether bonds still join the silica to the hafnia.", "check_against_measurements": "At this dose the method failed its check. With La, Al and Y, mean shifts from the blank were 0.165 V off, where predicting no shift gives 0.166, though the three came out in the measured order. From the stack with no layer, which wasn't the check's zero, they were 0.05 V off. The measured values were interpolated or scaled from other doses, and the other elements and quantities are unchecked at this one. No measured shift was compared for Ga.", "limits": "There is no silicon channel, gate metal or fixed charge, and the layer was put at the interface by hand. The potentials have no explicit long-range electrostatics. PET-MAD's energies favour large dipoles more than r²SCAN's do, so it probably exaggerates differences between layers. The slab's free faces can set its gap. The melt's height is fixed by an assumed volume for each oxide, which the added thickness mostly repeats.", "note": "This is one small glass. Its step scatters from glass to glass by 0.6 to 1.2 V, depending on the layer, so only the mean of many is a prediction. A state's shares are as the DFT code divides it among the atoms, and another division would give other shares.", "zero_of_the_shifts": "The blank only adds HfO₂ to HfO₂, which should shift nothing, yet its vacuum step lies 0.21 ± 0.05 V from that of the stack with no layer, for an unknown cause. So the zero of these shifts is unsure by about that much, and those from the blank were mostly more negative than the measured ones.", "threshold_shift_of_all_cells_V": {"mean": 0.1, "standard_error": 0.074, "cells": 126, "mean_from_the_stack_with_no_layer": 0.311}, "r2SCAN": {"vacuum_step_hafnia_less_silica_eV": -1.065, "slab_gap_eV": 4.062, "highest_filled_state_shares": {"O": 0.96, "Si": 0.0, "Hf": 0.04, "Ga": 0.0}, "lowest_empty_state_shares": {"O": 0.42, "Si": 0.01, "Hf": 0.53, "Ga": 0.04}, "threshold_shift_V": 0.077, "largest_force_left_eV_per_angstrom": 0.09, "dopants": {"Ga": {"effective_coordination_number": 3.74, "oxygen_bond_angstrom": 1.85, "share_of_its_oxygens_on_Si": 0.5, "share_of_its_oxygens_on_Hf": 0.57}}, "Si_O_Si_bridges": 42, "oxygens_on_one_Si": 12, "O_O_bonds": 0}, "structure_from_the_learned_potentials": {"cell_angstrom": [10.5, 10.5, 28.0], "elements": "O O O O O O Si O O O O Si O Si O O O O O O Si Si O O O Si O O Si Si O O Si O O O Si Si O O O Si O Si O Si O O O O O Si Si Si O O Si Si O Si O Si O Si O O O Si O O O Si O O O Hf O O O Hf Hf Hf O O O Hf Hf O O O O O O O O O O O Hf O O Hf O Hf O Hf O O Hf Hf O O Hf O O Hf Hf Hf O O O O O Hf Hf Hf O O O O O O Hf O O O Hf Hf O O Hf Hf O O Ga O O Ga Ga O O O O Ga", "tags": "1000110101101101010001000110101111010011010010111001100011011011001000101211222212112122121222211111122121122121211221122221211112122112111222121111111111", "positions_angstrom": [[10.233, 4.148, 12.816], [0.661, 9.747, 8.355], [6.392, 0.08, 6.09], [7.056, 6.276, 7.98], [1.395, 2.58, 11.565], [6.722, 3.976, 9.693], [3.548, 4.322, 8.602], [3.582, 0.843, 14.644], [1.014, 5.761, 5.732], [2.304, 8.715, 10.38], [9.16, 9.196, 13.066], [2.032, 4.522, 6.031], [3.832, 7.187, 11.746], [6.304, 9.928, 10.012], [0.21, 8.219, 6.237], [8.578, 2.122, 9.659], [8.786, 9.761, 7.08], [3.663, 5.317, 9.881], [6.623, 9.384, 8.504], [3.448, 2.837, 9.249], [7.683, 5.137, 8.911], [3.72, 8.695, 11.182], [4.848, 4.446, 7.633], [6.923, 8.059, 6.155], [3.56, 4.6, 5.379], [10.272, 6.068, 9.723], [4.753, 4.838, 12.36], [0.083, 6.417, 8.143], [1.666, 9.966, 9.587], [8.781, 2.547, 8.104], [9.793, 1.387, 12.653], [2.168, 5.089, 12.07], [2.938, 10.182, 13.659], [3.805, 9.836, 12.345], [0.452, 0.403, 5.977], [7.817, 0.182, 15.154], [10.4, 6.648, 6.533], [6.131, 1.59, 6.657], [0.423, 4.624, 10.19], [7.298, 9.411, 11.193], [1.228, 3.154, 5.582], [0.938, 4.135, 11.654], [7.602, 1.926, 7.217], [0.953, 1.858, 6.543], [0.225, 7.162, 10.811], [5.069, 4.354, 6.026], [8.671, 5.865, 9.925], [4.94, 9.103, 10.241], [7.255, 2.741, 11.929], [2.431, 1.623, 7.152], [10.278, 2.245, 7.597], [3.294, 2.434, 15.005], [7.118, 2.487, 10.345], [3.51, 1.493, 8.345], [5.62, 2.829, 5.706], [5.017, 1.381, 7.811], [7.673, 8.556, 12.53], [4.973, 4.793, 13.982], [8.871, 6.285, 6.047], [3.61, 5.601, 11.49], [0.722, 0.302, 10.599], [7.275, 6.494, 6.388], [6.609, 8.601, 13.74], [0.773, 1.146, 11.948], [2.263, 4.556, 7.643], [8.531, 4.134, 7.972], [6.256, 1.087, 10.137], [10.399, 9.663, 6.909], [6.222, 5.468, 5.633], [3.064, 0.186, 9.154], [1.538, 0.283, 13.085], [7.186, 9.444, 6.969], [6.496, 4.971, 14.474], [4.001, 10.293, 22.609], [0.36, 2.777, 17.013], [10.474, 7.096, 15.874], [9.237, 2.646, 20.607], [7.497, 7.853, 22.563], [7.503, 10.296, 22.611], [5.748, 3.894, 22.191], [4.173, 0.484, 17.244], [7.5, 1.235, 21.086], [0.341, 7.144, 14.006], [5.86, 1.442, 16.797], [3.999, 2.6, 22.558], [7.65, 1.963, 16.366], [4.003, 6.48, 21.085], [9.25, 0.116, 20.797], [4.268, 9.369, 18.542], [3.998, 5.043, 22.617], [2.072, 7.423, 16.768], [2.243, 2.64, 20.606], [0.503, 5.04, 22.621], [9.245, 7.894, 20.605], [5.752, 0.117, 20.794], [7.469, 6.791, 19.001], [8.66, 2.8, 14.648], [7.905, 4.088, 17.025], [2.033, 2.649, 18.499], [10.037, 6.512, 18.009], [10.413, 5.001, 15.938], [5.753, 9.145, 22.183], [5.746, 2.643, 20.603], [2.381, 8.519, 18.53], [7.498, 5.045, 22.621], [9.874, 4.498, 17.857], [5.045, 9.196, 16.056], [0.493, 2.598, 22.561], [9.247, 3.895, 22.195], [5.678, 7.776, 18.497], [5.752, 5.364, 20.801], [7.254, 9.037, 17.792], [7.5, 6.483, 21.091], [3.888, 6.899, 18.912], [0.376, 9.075, 18.769], [2.254, 9.142, 22.184], [0.504, 6.477, 21.088], [0.13, 0.236, 17.306], [0.058, 0.926, 15.324], [2.259, 7.889, 20.599], [7.493, 2.602, 22.564], [4.007, 7.851, 22.557], [9.252, 5.368, 20.809], [3.774, 7.574, 15.625], [4.0, 1.231, 21.083], [0.164, 3.109, 15.077], [1.015, 4.326, 18.877], [9.77, 8.949, 16.541], [0.726, 1.279, 18.994], [0.509, 7.848, 22.555], [8.291, 7.043, 15.838], [2.252, 5.362, 20.798], [9.251, 9.146, 22.189], [5.752, 6.828, 16.631], [3.987, 5.936, 14.615], [0.501, 10.289, 22.614], [7.036, 8.848, 15.692], [8.991, 8.157, 18.481], [3.753, 1.501, 18.932], [2.248, 0.114, 20.795], [0.499, 1.23, 21.088], [2.249, 3.894, 22.191], [3.101, 2.353, 16.631], [5.753, 7.892, 20.599], [9.387, 0.176, 14.121], [2.795, 8.808, 14.461], [4.544, 3.314, 14.54], [8.738, 3.024, 12.814], [9.993, 7.36, 12.449], [1.957, 2.999, 14.321], [2.196, 10.199, 17.223], [8.201, 7.065, 12.274], [8.782, 1.083, 17.65], [7.127, 5.577, 16.063]]}, "structure_after_r2SCAN": {"cell_angstrom": [10.5, 10.5, 28.0], "elements": "O O O O O O Si O O O O Si O Si O O O O O O Si Si O O O Si O O Si Si O O Si O O O Si Si O O O Si O Si O Si O O O O O Si Si Si O O Si Si O Si O Si O Si O O O Si O O O Si O O O Hf O O O Hf Hf Hf O O O Hf Hf O O O O O O O O O O O Hf O O Hf O Hf O Hf O O Hf Hf O O Hf O O Hf Hf Hf O O O O O Hf Hf Hf O O O O O O Hf O O O Hf Hf O O Hf Hf O O Ga O O Ga Ga O O O O Ga", "tags": "1000110101101101010001000110101111010011010010111001100011011011001000101211222212112122121222211111122121122121211221122221211112122112111222121111111111", "positions_angstrom": [[10.266, 4.267, 12.744], [0.661, 9.747, 8.355], [6.392, 0.08, 6.09], [7.056, 6.276, 7.98], [1.437, 2.661, 11.519], [6.712, 3.986, 9.679], [3.548, 4.322, 8.602], [3.593, 1.005, 14.561], [1.014, 5.761, 5.732], [2.272, 8.779, 10.43], [9.139, 9.336, 13.051], [2.032, 4.522, 6.031], [3.85, 7.264, 11.716], [6.298, 9.963, 9.993], [0.21, 8.219, 6.237], [8.575, 2.134, 9.659], [8.786, 9.761, 7.08], [3.672, 5.353, 9.85], [6.623, 9.384, 8.504], [3.448, 2.837, 9.249], [7.683, 5.137, 8.911], [3.719, 8.774, 11.174], [4.848, 4.446, 7.633], [6.923, 8.059, 6.155], [3.56, 4.6, 5.379], [10.264, 6.099, 9.714], [4.821, 4.952, 12.296], [0.083, 6.417, 8.143], [1.649, 10.005, 9.591], [8.781, 2.547, 8.104], [9.805, 1.525, 12.589], [2.214, 5.17, 12.045], [2.962, 10.315, 13.609], [3.829, 9.943, 12.304], [0.452, 0.403, 5.977], [7.804, 0.395, 15.069], [10.4, 6.648, 6.533], [6.131, 1.59, 6.657], [0.472, 4.684, 10.154], [7.311, 9.471, 11.159], [1.228, 3.154, 5.582], [0.993, 4.215, 11.615], [7.602, 1.926, 7.217], [0.953, 1.858, 6.543], [0.196, 7.228, 10.769], [5.069, 4.354, 6.026], [8.672, 5.848, 9.938], [4.933, 9.147, 10.215], [7.256, 2.767, 11.913], [2.431, 1.623, 7.152], [10.278, 2.245, 7.597], [3.3, 2.603, 14.898], [7.11, 2.505, 10.334], [3.51, 1.493, 8.345], [5.62, 2.829, 5.706], [5.017, 1.381, 7.811], [7.674, 8.663, 12.52], [5.014, 4.936, 13.919], [8.871, 6.285, 6.047], [3.645, 5.683, 11.45], [0.71, 0.392, 10.558], [7.275, 6.494, 6.388], [6.58, 8.733, 13.7], [0.781, 1.245, 11.903], [2.263, 4.556, 7.643], [8.531, 4.134, 7.972], [6.238, 1.119, 10.115], [10.399, 9.663, 6.909], [6.222, 5.468, 5.633], [3.064, 0.186, 9.154], [1.546, 0.377, 13.034], [7.186, 9.444, 6.969], [6.528, 5.124, 14.422], [3.963, 10.588, 22.479], [0.367, 3.01, 16.902], [10.529, 7.326, 15.8], [9.199, 2.941, 20.477], [7.459, 8.148, 22.433], [7.465, 10.591, 22.482], [5.71, 4.189, 22.061], [4.156, 0.712, 17.178], [7.462, 1.53, 20.956], [0.407, 7.336, 13.933], [5.86, 1.634, 16.716], [3.96, 2.895, 22.428], [7.634, 2.186, 16.278], [3.965, 6.775, 20.955], [9.212, 0.411, 20.668], [4.226, 9.657, 18.522], [3.96, 5.338, 22.487], [2.039, 7.634, 16.679], [2.205, 2.935, 20.476], [0.465, 5.335, 22.491], [9.207, 8.189, 20.476], [5.714, 0.412, 20.664], [7.433, 7.064, 18.881], [8.676, 3.012, 14.576], [7.92, 4.298, 16.952], [2.032, 2.922, 18.372], [10.035, 6.75, 17.928], [10.427, 5.238, 15.836], [5.715, 9.44, 22.054], [5.708, 2.938, 20.473], [2.351, 8.786, 18.424], [7.46, 5.34, 22.491], [9.879, 4.738, 17.751], [5.041, 9.335, 16.087], [0.455, 2.893, 22.432], [9.209, 4.19, 22.066], [5.653, 8.07, 18.374], [5.714, 5.659, 20.671], [7.248, 9.308, 17.699], [7.462, 6.778, 20.961], [3.859, 7.174, 18.747], [0.347, 9.341, 18.66], [2.216, 9.437, 22.054], [0.466, 6.772, 20.959], [0.12, 0.494, 17.213], [0.059, 1.139, 15.226], [2.221, 8.184, 20.469], [7.455, 2.897, 22.434], [3.969, 8.146, 22.427], [9.213, 5.663, 20.679], [3.8, 7.692, 15.597], [3.962, 1.526, 20.954], [0.174, 3.339, 14.971], [1.027, 4.602, 18.744], [9.772, 9.185, 16.419], [0.723, 1.554, 18.875], [0.47, 8.143, 22.426], [8.3, 7.27, 15.799], [2.214, 5.657, 20.669], [9.213, 9.442, 22.059], [5.764, 7.011, 16.542], [4.015, 6.067, 14.555], [0.463, 10.584, 22.484], [7.044, 9.058, 15.626], [8.979, 8.396, 18.354], [3.737, 1.779, 18.822], [2.21, 0.409, 20.665], [0.461, 1.525, 20.958], [2.211, 4.189, 22.061], [3.108, 2.564, 16.518], [5.715, 8.188, 20.469], [9.386, 0.337, 14.071], [2.855, 8.958, 14.44], [4.572, 3.454, 14.446], [8.743, 3.164, 12.746], [9.999, 7.47, 12.41], [1.964, 3.158, 14.212], [2.18, 10.446, 17.12], [8.21, 7.168, 12.286], [8.767, 1.322, 17.557], [7.147, 5.792, 15.994]]}, "run_times": ["melt and quench of 2 cells with the learned potential PET-MAD, 64 runs (154 atoms): 1,950 to 4,652 s each on 4 vCPUs (AMD EPYC, Intel Xeon).", "r²SCAN relaxation, 128 runs (154 atoms): 86 to 663 s each on 16 vCPUs (AMD EPYC, Intel Xeon).", "HSE06 single point, 4 runs (154 atoms): 330 to 685 s each on 16 vCPUs (AMD EPYC, Intel Xeon)."]}